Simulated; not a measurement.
{"formula": "Nb4InC2P", "space_group": "P-6m2", "property": "orbital make-up of the electronic states", "method": {"name": "r²SCAN, with Löwdin's projections of the states", "program": "our DFT code", "known_error": "In our tests on 61 crystals, our DFT code and VASP agreed within 0.05 eV on a centre and 1 point on a share nine times in ten, but another choice of orbitals often changes a share by 10 to 60% of itself, and typically moves a centre by 0.1 eV, or by 0.3 for an early metal's d and 0.7 for a metal's p."}, "notes": ["Our DFT code projects the states on free atoms' orbitals, made orthogonal by Löwdin's method, and our own script averages over energy, so counts and shares are approximate.", "A shell's centre is the mean energy of the middle 80% of its filled states, over all its element's atoms, and its marks are the means around their 10% and 90% points. Its count includes its share of the bonds, so a formally empty shell has one too.", "Energies are from the Fermi level, and states are counted down to −17 eV. A shell may have gaps between its marks, so its centre is a mean and needn't be a level. Weight in a distant band can pull a mark far out, and the centre too.", "Densities of states are of both spins, and are converged to about 5%, except beside narrow peaks and in dips. Those at the Fermi level are averaged over about 0.1 eV, so beside a steep edge they take in its tail.", "The rest of the states lies in shells that aren't named, such as most elements' outer s, or in no orbital, as between the atoms. Most metals' empty p shells aren't projected on, so their neighbours' counts and shares take in part of that weight.", "These states are calculated without spin–orbit coupling, which would split In 5p."], "values": {"filled_shells": {"Nb 4d": {"electrons_per_atom": 4.1, "centre_eV": -3.51, "lower_mark_eV": null, "upper_mark_eV": -0.8}, "In 5s": {"electrons_per_atom": 1.1, "centre_eV": -5.96, "lower_mark_eV": -8.6, "upper_mark_eV": -3.0}, "In 5p": {"electrons_per_atom": 2.1, "centre_eV": -3.19, "lower_mark_eV": -7.3, "upper_mark_eV": -1.3}, "C 2p": {"electrons_per_atom": 3.2, "centre_eV": -4.73, "lower_mark_eV": -6.1, "upper_mark_eV": -3.3}, "P 3p": {"electrons_per_atom": 3.6, "centre_eV": -4.28, "lower_mark_eV": -6.5, "upper_mark_eV": -1.9}}, "states_at_the_fermi_level_per_eV_per_atom": 0.46, "mean_states_per_eV_per_atom_in_ranges_from_the_fermi_level": {"−1.5 to 0 eV": 0.31, "−0.3 to 0 eV": 0.4, "0 to 0.3 eV": 0.4, "0 to 1.5 eV": 0.51}, "shares_at_the_fermi_level_percent": {"Nb 4d": 80, "In 5p": 6, "C 2p": 6, "P 3p": 3, "In 5s": 1, "the rest": 4}, "states_at_the_fermi_level_per_eV_per_atom_of_its_element": {"Nb 4d": 0.74, "In 5s": 0.042, "In 5p": 0.21, "C 2p": 0.11, "P 3p": 0.096}}, "structure": {"cell": {"a": 3.248, "c": 12.953}, "sites": [["Nb", "2g", 0, 0, 0.3664], ["Nb", "2h", "1/3", "2/3", 0.1856], ["In", "1a", 0, 0, 0], ["C", "2i", "2/3", "1/3", 0.2711], ["P", "1d", "1/3", "2/3", 0.5]], "relaxed_in": "r²SCAN", "starting_structure": "a calculated one from the Open Quantum Materials Database"}, "ground_state": {"method": "r²SCAN", "program": "our DFT code", "energy_above_hull_meV_per_atom": 8, "magnetic_order": "none"}, "notes_on_the_results": {"notes": ["Part of Nb 4d lies far down, among the s bands, which pull its lower mark down to −8.5 eV, so that isn't given as a value.", "Within 1.5 eV of the Fermi level the density of states, per eV and atom and averaged over about 0.1 eV, is highest (0.67) at the upper end of that range. Within 1.5 eV of the Fermi level it is lowest (0.20) at −1.00 eV."]}, "run_times": {"this_property": ["Our DFT code, r²SCAN single point with density of states (8 atoms, 507 k-points, 2,645-point k-mesh for the density of states): 44 s on 4 vCPUs (AMD EPYC)."]}}